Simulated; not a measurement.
{"fragment": "Cl", "formula": "Cl", "covered_by": "CH3*, 12 in the cell, or 7.9 a nm²", "face": "TaSi₂(10-12)", "about": "Part of a network of reactions for the thermal atomic layer deposition of TaSi2 on itself. The slab was cut from the crystal at rev-vdW-DF2's lattice (a = 4.800, c = 6.586 Å), and is 7.6 Å thick, with its lowest 52% of atoms held and Si outermost. In rev-vdW-DF2 it had the lowest surface energy of 24 endings of 6 low-index faces that aren't polar, each in its smallest cell, at chemical potentials midway between those of the film's equilibria with its two neighbouring solids. In rev-vdW-DF2's tests of this slab with Cl, CO and an adatom, a finer k-mesh than the energies' moved an energy of adsorption by up to 0.009 eV (0.6%), a wider cell (where the site was the same) by 0.01 eV (0.7%), and more held layers by 0.06 eV (3.8%), where the percentages are of those energies' mean size.", "method": "Plane-wave PAW DFT in our DFT code. rev-vdW-DF2 made the structures and vibrations, from starts that learned potentials proposed, and r²SCAN+rVV10, optB88-vdW and RPBE are single points on those structures. optB88-vdW is close kin to rev-vdW-DF2, so their agreement shows little. RPBE has no dispersion, so it binds large fragments too weakly, to the slab and to each other. A star marks what is adsorbed. Energies are electronic, with no zero-point energy unless they say so. PET-MAD ran with D3 dispersion. The slab is Ta27Si60, with its lowest 45 atoms held, in a cell of 1.53 nm² by 25 Å, with a dipole correction. Its k-mesh is 2×2 shifted for structures and 3×3 shifted for energies, which are extrapolated from a Gaussian smearing of 0.2 eV. Each energy had a search for lower electronic states. rev-vdW-DF2's also tested for a magnet, and the other methods have spin only where it found one. In a bond or a structure the slab's atoms are marked (s) and the layer's (l), and z is from the slab's highest atom under the layer alone. Atoms count as bonded within 1.22 times the sum of their covalent radii plus 0.1 Å, and hollows of different stacking aren't told apart. Wavenumbers are with the slab held still, so by the reduced mass the stretch of a bond to one of its atoms is too low, by up to about half where that atom is much the lighter. The layer is held still too, so the stretch of a heavy atom's bond to one of its light atoms can be several times too low. The layer's copies are spectators, and whatever the equation names is added to them. Every structure has that same count, which stay whole on the slab but are arranged anew, and its energy is taken against the layer alone, as its own search arranged it, which needn't be the lowest way. What is added can squeeze the spectators into the rest of a small cell, which can cost more than on a wide face at this coverage. Only a metal atom that is added, bare or in a complex, may bond to spectators, and not if one of its ligands is their like. Any other bond to one counts as another species, and so as another step. Whether such a layer would form, or last at a process's temperature, isn't tested here.", "the_layer_alone_in_rev-vdW-DF2": {"copies_by_their_bonds": {"C to 1 Si": 7, "C to 1 Si and 1 Ta; H to 1 Ta": 3, "C to 1 Ta": 2}, "it_rebuilds_the_face": "It moves atoms of the slab by up to about 1.1 Å."}, "known_errors": ["Against 9 binding energies of H, O and small molecules on Ru, Rh and Ir, derived from measurements, the mean absolute error was 0.33 eV (29% of the mean size) in rev-vdW-DF2, 0.49 (43%) in r²SCAN+rVV10, 0.33 (29%) in optB88-vdW and 0.29 (25%) in RPBE. In rev-vdW-DF2, all of them were too strong. RPBE's error is mostly that of NH₃ and two alkanes, which it binds too weakly or not at all. In rev-vdW-DF2, 7 differences between them of over 0.2 eV (0.61 on average) were 25% off, and 100% had the right sign. So rev-vdW-DF2 missed our pass mark (0.2 eV and 25%, with differences under 50% off and 85% right in sign). Trends between faces are barely tested. No measured case had a halogen, a precursor or a large ligand, or was on Mo or a compound.", "That check is of clean faces. Among spectators only two values were checked, water's binding among O on Ru and CO's barrier to burning among O on Rh (with 0.44 of a layer, against the measured 0.5), and the mean absolute error was 0.18 eV (20% of the mean size) in rev-vdW-DF2, 0.33 (37%) in r²SCAN+rVV10, 0.18 (21%) in optB88-vdW and 0.27 (30%) in RPBE. These are too few for a pass.", "A lower arrangement may exist. A fragment that is no step's reactant has seldom had such a start.", "Of 161 random states and tops on covered faces, a search twice as long from another seed found one lower by over 0.1 eV for 29 (18%), by 1.12 eV at most, and only a higher one for 25. It found one for 1 of the 2 that had none.", "In 14 random cases with no spin in the narrower cells, VASP's r²SCAN+rVV10 gave the saddles' heights over their two ends within 0.008 eV of this program's on average (1.0% of their mean size), and 0.04 eV at worst."], "search": "The learned potential PET-MAD relaxed 118 starts, and then 64 changes to the lowest. Some were set aside, as one of the slab's atoms left its site (5 starts). Another learned potential relaxed the lowest again. DFT relaxed 5 of the proposed structures.", "reaction": "Cl(g) → Cl*", "its_energy_eV": {"covered": {"rev-vdW-DF2": -3.64, "r²SCAN+rVV10": -3.76, "optB88-vdW": -3.71, "RPBE": -2.9, "range": "0.86 eV, 25% of their mean size (0.12 eV without RPBE)", "signs": "agree"}, "clean": {"rev-vdW-DF2": -3.62, "r²SCAN+rVV10": -3.72, "optB88-vdW": -3.57, "RPBE": -3.11}}, "rise_from_the_clean_face_eV": {"rev-vdW-DF2": -0.01, "r²SCAN+rVV10": -0.04, "optB88-vdW": -0.14, "RPBE": 0.21, "range": "0.35 eV, of values near zero (0.13 eV without RPBE)", "signs": "differ, but only by RPBE's"}, "in_rev-vdW-DF2": {"bonded": "Cl to 1 Ta", "bonded_on_the_clean_face": "Cl to 1 Si and 1 Ta", "bonds_to_the_slab_Å": {"Cl1–Ta(s)": [2.5]}, "bader_charge_e": -0.64, "work_function_eV": {"the_layer_alone": 3.86, "with_it": 3.93}, "wavenumbers_cm-1": "129 144 238", "to_the_nearest_spectators_Å": ["Cl1–H(l) 2.51", "Cl1–H(l) 2.78", "Cl1–C(l) 3.11"], "structure_Å": "Cl1 0.00 0.00 1.12; Ta(s) 0.44 0.04 -1.34; H(l) 1.12 -2.18 1.64; H(l) -2.53 0.11 2.25; C(l) 1.22 2.85 1.39"}, "notes_on_the_results": {"doubts": ["Cl*, with the layer, moves an atom of the slab by about 1.42 Å, so it doesn't simply lie on the face as that was cut."]}, "run_times": ["a search for a fragment's layers with the learned potential PET-MAD (167 atoms): 6,184 s on 16 vCPUs (AMD EPYC).", "anneals by molecular dynamics, and relaxations with a learned potential, and not DFT (135 atoms): 141 s on one shared H100.", "relaxations with a learned potential, and not DFT, 2 runs (135 to 136 atoms): 2 s each on one shared H100.", "rev-vdW-DF2 relaxation of a slab in our DFT code, 10 runs (135 to 136 atoms): 178 to 672 s each on 16 vCPUs (AMD EPYC, Intel Xeon).", "rev-vdW-DF2 single point on a slab in our DFT code, with a search for lower electronic states, 3 runs (135 to 136 atoms): 43 to 1,148 s each on 16 vCPUs (AMD EPYC, Intel Xeon).", "a search for a fragment's poses with the learned potential PET-MAD (88 atoms): 91 s on 16 vCPUs (AMD EPYC).", "a search for a fragment's poses among spectators with the learned potential PET-MAD (136 atoms): 959 s on 16 vCPUs (AMD EPYC).", "r²SCAN+rVV10 single point on a slab in our DFT code, with a search for lower electronic states, 2 runs (135 to 136 atoms): 214 to 309 s each on 16 vCPUs (AMD EPYC).", "optB88-vdW single point on a slab in our DFT code, with a search for lower electronic states, 2 runs (135 to 136 atoms): 128 to 351 s each on 16 vCPUs (AMD EPYC, Intel Xeon).", "RPBE single point on a slab in our DFT code, with a search for lower electronic states, 2 runs (135 to 136 atoms): 107 to 123 s each on 16 vCPUs (AMD EPYC, Intel Xeon).", "rev-vdW-DF2 force constants of an adsorbate by finite differences in our DFT code (136 atoms): 140 s on 16 vCPUs (AMD EPYC)."]}